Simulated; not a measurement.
{"formula": "La2FeIr3As4", "space_group": "P-4m2", "property": "plasma frequency and Fermi velocity", "method": {"name": "r²SCAN", "program": "The DFT code and BoltzTraP2 26.3.1", "known_error": "In our tests on 28 metals, its plasma frequencies missed the measured ones by 13% in the median and were mostly too high, most of all in the magnets Fe and FeSn, at 1.7 and 2.6 times the measured."}, "notes": ["BoltzTraP2 interpolated the bands from 918 irreducible k-points. The sums over the Fermi surface are at 300 K, without spin–orbit coupling. The plasma frequency is Drude's, unscreened. All electrons are taken to have one mean free path λ, which isn't calculated. Correlations that make electrons heavier are left out.", "These are the figures of the magnetic order that is given, and can change much with that order.", "The remaining notes are on the crystal's structure and ground state.", "r²SCAN puts the magnetic metals Cr, Fe and Co too low in energy beside many of their compounds, so one that has been made can seem unstable, most of all where that element is among its competing phases.", "r²SCAN can give a metal moments that are too large, or that the real one lacks, and can choose the wrong order."], "structure": {"cell": {"a": 4.368, "c": 9.831}, "sites": [["La", "2g", 0, 0.5, 0.2566], ["Fe", "1a", 0, 0, 0], ["Ir", "1b", 0.5, 0.5, 0], ["Ir", "2g", 0, 0.5, 0.6151], ["As", "1c", 0.5, 0.5, 0.5], ["As", "1d", 0, 0, 0.5], ["As", "2g", 0, 0.5, 0.8705]], "relaxed_in": "r²SCAN", "starting_structure": "a calculated one from the Alexandria database"}, "values": {"plasma_frequency_eV": 2.39, "rms_fermi_velocity_1e5_m_per_s": 3.09, "resistivity_times_mean_free_path_1e-16_ohm_m2": 29.0, "lowest_plasma_frequency_eV": 1.9, "highest_plasma_frequency_eV": 2.61, "resistivity_times_mean_free_path_along_best_axis_1e-16_ohm_m2": 25.9, "resistivity_times_mean_free_path_along_worst_axis_1e-16_ohm_m2": 38.0}, "ground_state": {"method": "r²SCAN", "program": "dft", "energy_above_hull_meV_per_atom": 100, "magnetic_order": "antiferromagnetic"}, "notes_on_the_results": {"notes": ["The plasma frequency is 2.61 eV in the ab plane and 1.90 along c, with a root mean square of 2.39. On their own k-mesh, these sums have 0.43 states per eV and atom at the Fermi level.", "The resistivity times λ is 25.9 × 10⁻¹⁶ Ω m² in the ab plane and 38.0 along c, with a harmonic mean of 29.0."]}, "run_times": {"this_property": ["r²SCAN single point with band energies, 10 runs (20 atoms, 243 k-points, spin-polarised): from 55 s (bands at 30 k-points) to 5.9 min (bands at 459 k-points) on 16 vCPUs (AMD EPYC), summing to 39 min.", "BoltzTraP2, band interpolation and Boltzmann transport, 5 runs (20 atoms, 16 bands): from 4 s (30 irreducible k-points) to 11 s (918 irreducible k-points) on 4 vCPUs (AMD EPYC), summing to 29 s.", "Together these used 10 vCPU-hours."]}}